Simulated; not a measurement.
{"formula": "Ge", "space_group": "P6_3/mmc", "property": "Seebeck coefficient against doping and temperature", "of": {"carriers": "electrons"}, "method": {"name": "Boltzmann equation at a constant relaxation time, on r²SCAN's bands with spin–orbit coupling", "program": "The DFT code and BoltzTraP2 26.3.1", "known_error": "In our tests on six undoped semimetals at 300 K, it had the wrong sign in four, and missed the measured coefficients by 9 to 177 μV/K. In later tests with the DFT code on ScAs and WSi₂, whose bands overlap by over 1 eV, it had the right signs, and missed their small coefficients by up to 7 μV/K. In our tests on 18 doped crystals with gaps under 1 eV in r²SCAN, it missed 76 measured coefficients by 24 μV/K in the median, and nine in ten by under 100."}, "notes": ["BoltzTraP2 interpolated the bands from 159 k-points that symmetry leaves distinct, and misses further points near the edges by about 3 meV.", "The undoped values hang on the gap, and the coefficient above all on the assumption that electrons and holes have the same relaxation time.", "Each mass is that of one parabolic band with as many electrons and the same conductivity or Seebeck coefficient. Those are of the electrons alone, and count the undoped crystal's own among them.", "The values without an axis are for grains of all orientations side by side.", "While one sign of carrier conducts, the coefficient depends on how the relaxation time changes with energy, and not on its length. The second set of values has scattering in proportion to the density of states, which in doped crystals missed measurements by more, nearly always falling short, and sometimes had the wrong sign.", "Doping only moves the Fermi level in the static crystal's bands, which is crude at 10²¹ per cm³. Phonon drag and polarons are left out, and whether the crystal can be so doped or so heated isn't calculated."], "caution": "Some of these results are doubtful; see the notes after them.", "structure": {"cell": {"a": 3.996, "c": 6.603}, "sites": [["Ge", "4f", "1/3", "2/3", 0.063]], "relaxed_in": "r²SCAN", "starting_structure": "a calculated one from the Materials Project"}, "values": {"net_doping_per_cm3": [1e+18, 1e+19, 1e+20, 1e+21], "seebeck_coefficient_microvolt_per_K": {"300 K": [-114, -106, -94, -37], "600 K": [-121, -171, -160, -77], "900 K": [-146, -182, -214, -112]}, "seebeck_coefficient_with_scattering_by_density_of_states_microvolt_per_K": {"300 K": [-83, -67, 54, -6], "600 K": [-99, -89, 9, -13], "900 K": [-84, -83, -30, -15]}, "seebeck_coefficient_by_axis_microvolt_per_K": {"a": {"300 K": [-124, -105, -70, -41], "600 K": [-126, -159, -134, -84], "900 K": [-138, -167, -194, -120]}, "c": {"300 K": [57, -126, -180, -30], "600 K": [-81, -273, -241, -63], "900 K": [-178, -237, -270, -95]}}, "conductivity_over_relaxation_time_1e18_per_ohm_m_s": {"300 K": [0.64, 2.4, 18, 120], "600 K": [1.9, 2.9, 17, 120], "900 K": [4.2, 4.8, 16, 110]}, "conductivity_over_relaxation_time_by_axis_1e18_per_ohm_m_s": {"a": {"300 K": [0.9, 3.4, 21, 120], "600 K": [2.5, 3.9, 19, 120], "900 K": [5.1, 5.8, 17, 110]}, "c": {"300 K": [0.11, 0.28, 12, 130], "600 K": [0.65, 0.87, 12, 120], "900 K": [2.6, 2.9, 12, 110]}}, "undoped_seebeck_coefficient_microvolt_per_K": {"300 K": -78, "600 K": -110, "900 K": -141}, "undoped_seebeck_coefficient_with_scattering_by_density_of_states_microvolt_per_K": {"300 K": -72, "600 K": -98, "900 K": -84}, "undoped_seebeck_coefficient_by_axis_microvolt_per_K": {"a": {"300 K": -94, "600 K": -117, "900 K": -134}, "c": {"300 K": 122, "600 K": -54, "900 K": -170}}, "undoped_conductivity_over_relaxation_time_1e18_per_ohm_m_s": {"300 K": 0.56, "600 K": 1.8, "900 K": 4.2}, "undoped_conductivity_over_relaxation_time_by_axis_1e18_per_ohm_m_s": {"a": {"300 K": 0.78, "600 K": 2.4, "900 K": 5.0}, "c": {"300 K": 0.12, "600 K": 0.65, "900 K": 2.6}}, "undoped_carriers_of_each_sign_per_cm3": {"300 K": 1.5e+18, "600 K": 6.3e+18, "900 K": 1.7e+19}, "fermi_level_above_the_conduction_band_bottom_eV": {"300 K": [0.01, 0.08, 0.28, 0.5], "600 K": [0.02, 0.06, 0.24, 0.48], "900 K": [0.01, 0.04, 0.18, 0.46]}, "conductivity_mass_in_electron_masses": {"300 K": [0.12, 0.12, 0.16, 0.23], "600 K": [0.13, 0.13, 0.17, 0.24], "900 K": [0.16, 0.17, 0.19, 0.25]}, "seebeck_mass_in_electron_masses": {"300 K": [0.18, 0.18, 0.72, 1.2], "600 K": [0.27, 0.29, 0.72, 1.3], "900 K": [0.55, 0.57, 0.84, 1.4]}, "highest_power_factor_over_relaxation_time_1e10_W_per_m_K2_s": {"300 K": 23, "600 K": 71, "900 K": 140}, "doping_at_that_power_factor_per_cm3": {"300 K": 3e+20, "600 K": 5e+20, "900 K": 1e+21}, "seebeck_coefficient_at_that_power_factor_microvolt_per_K": {"300 K": -76, "600 K": -102, "900 K": -112}, "with_a_coefficient_of_at_least_100_microvolt_per_K": {"highest_power_factor_over_relaxation_time_1e10_W_per_m_K2_s": {"300 K": 2.6}, "doping_at_that_power_factor_per_cm3": {"300 K": 1e+19}, "seebeck_coefficient_at_that_power_factor_microvolt_per_K": {"300 K": -100}}, "gap_of_these_bands_eV": 0.0}, "ground_state": {"method": "r²SCAN", "program": "dft", "energy_above_hull_meV_per_atom": 16, "magnetic_order": "none"}, "notes_on_the_results": {"notes": ["The undoped crystal's own electrons and holes change the coefficient by 10 μV/K or more up to 10¹⁸ per cm³ at 300 K, up to 10¹⁹ at 600 K and up to 10¹⁹ at 900 K, and the second set's often at heavier doping and lower temperature too. Those values hang on the gap, and on giving electrons and holes the same relaxation time. r²SCAN can close a real gap. HSE06 gives these bands a gap of 0.29 eV.", "The bands have next to no gap or overlap, against a gap of 0.10 eV without spin–orbit coupling. A narrow gap or an overlap can change much with the method, and these results with it.", "Within 0.3 eV of their bottom, the conduction bands have minima at Γ (one valley), at Γ (one valley, 0.18 eV higher) and at a point near k = (0.5, 0, 0.38) (6 valleys, 0.27 eV higher). Here k is in the reciprocal axes of the conventional cell. Valleys with a barrier of under 15 meV between them count as one.", "The highest power factor is sought among the dopings of 10¹⁷ to 10²¹ per cm³ that give the coefficient the carriers' own sign, and leave the Fermi level within 0.5 eV of the gap. At 900 K it is still rising at one of those limits. At 300 K its coefficient is under 100 μV/K in size, so the carriers' own conduction of heat would leave a poor thermoelectric.", "The remaining notes are on the crystal's structure and ground state.", "Another structure of this formula, a measured one (COD 9011999) in space group Fd-3m, lies 15 meV per atom below the crystal.", "In r²SCAN, a gap as narrow as this crystal's is often half the real one, or less."]}, "run_times": {"this_property": ["r²SCAN+SOC single point with band energies, 2 runs (4 atoms, 847 k-points): 7 s (bands at 56 k-points) and 8 s (bands at 101 k-points) on 16 vCPUs (AMD EPYC).", "r²SCAN+SOC single point with band energies, 2 runs (4 atoms, 847 k-points, bands at 15 k-points): 12 to 13 s each on 4 vCPUs (AMD EPYC).", "BoltzTraP2, band interpolation and Boltzmann transport (4 atoms, 5 bands, 159 irreducible k-points): 17 s on 4 vCPUs (AMD EPYC).", "BoltzTraP2, band interpolation and search for valleys (4 atoms, 5 bands, 159 irreducible k-points): 15 s on 4 vCPUs (AMD EPYC).", "Together these used 7.8 vCPU-minutes."]}}